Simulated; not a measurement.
{"material": "amorphous Ta₉₄Nb₆ oxide", "family": "optical oxide films and glasses", "design": {"base": "Ta", "second": "Nb", "second_percent": 6, "third": null, "third_percent": 0, "fourth": null, "fourth_percent": 0}, "nominal_atomic_percent": {"Nb": 1.71, "O": 71.43, "Ta": 26.86}, "method": "One cell of this glass, which learned potentials quenched from the melt and DFT then relaxed. One cell's values scatter about the glass's. Springs kept the hot anions from pairing. So fast a quench leaves more disorder than a real glass has, and the composition may really crystallise or unmix. VASP then calculated the cells in r²SCAN+rVV10 at one k-point, without spin. A cell counts as relaxed if no force is over 0.15 eV/Å. A learned potential proposes how the ions follow a strain or a field, and directions in which it slides are pinned. That can leave one cell's modulus a fifth too high. The moduli are Voigt's averages, an upper bound. Neighbours are counted within 1.32 times the cation's usual distance to its three nearest anions, and their means are over the cations. The mean bond length averages each kind of bond's median. The formation energy is from the elements' crystals and molecules, whose runs had their own cutoff and k-meshes, with no correction. The electrons' responses are plain r²SCAN's. The spectrum is of independent electrons on a finer mesh, with the empty bands raised by HSE06's shift. Tauc's line is fitted where α is 30,000 to 200,000 per cm, and no gap is given where it ends well below the cells' lowest transitions. The index is at 633 nm, from ε∞ in a finite field, with that spectrum's dispersion.", "check_against_measurements": {"summary": "Against measurements on dense films and bulk glasses of oxides and oxynitrides, this method's mean error, and its root-mean-square error in a change, were: density 1% low and 5% (45 cases); Young's modulus 18% low and 21% (29 cases); index 1% high and 3% (34 cases); dielectric constant κ 3% low and 37% (76 cases); Tauc gap 13% low and 23% (31 cases, and 1 with no value). Over amorphous materials of all sorts, they were 1% high and 2% for 50 bond lengths, and 1% high and 13% for 53 coordination numbers. No formation energy or thermal conductivity was compared.", "properties": {"density": {"bar": "met", "least_change_taken_as_resolved": "12%"}, "Young's modulus": {"bar": "missed, with an error in a change of 21% (23% among films), against a bar of 11% and 64% for predicting no change", "least_change_taken_as_resolved": "26%"}, "refractive index": {"bar": "missed, with an error in a change of 4.1% among films, against a bar of 3.5% and 19% for predicting no change", "least_change_taken_as_resolved": "7%"}, "dielectric constant κ": {"bar": "missed, with an error in a change of 37% (45% among films), against a bar of 15% and 90% for predicting no change", "least_change_taken_as_resolved": "57%"}, "Tauc gap": {"bar": "missed, with an error in a change of 23%, against a bar of 9% and 39% for predicting no change", "least_change_taken_as_resolved": "26%"}, "mean bond length": {"bar": "missed, with an error in a change of 2.7% among films, against a bar of 2% and 22% for predicting no change", "least_change_taken_as_resolved": "4%"}, "mean coordination number": {"bar": "missed, with an error in a change of 13% (15% among films), against a bar of 10% and 69% for predicting no change", "least_change_taken_as_resolved": "17%"}}}, "atoms_in_the_cell": {"Nb": 1, "O": 70, "Ta": 27}, "density_g_per_cm3": 7.363, "youngs_modulus_gpa": 106.117, "mean_coordination": 5.714, "mean_bond_length_angstrom": 1.967, "formation_energy_ev_per_atom": -3.018, "bulk_modulus_gpa": 77.451, "shear_modulus_gpa": 41.724, "failures": [], "structure_from_the_learned_potential": {"cubic_cell_side_angstrom": 11.155, "positions_angstrom": {"Nb": [[0.948, 5.84, 4.093]], "O": [[4.103, 5.23, 8.326], [0.143, 9.948, 3.322], [5.259, 3.255, 6.72], [1.39, 6.411, 2.257], [8.358, 2.974, 9.497], [5.624, 3.432, 9.809], [2.093, 5.729, 10.811], [6.955, 1.725, 0.763], [6.092, 0.05, 3.011], [9.308, 6.943, 8.516], [0.083, 4.954, 5.584], [0.645, 9.109, 6.337], [7.839, 5.239, 10.562], [8.955, 0.183, 2.658], [9.898, 2.455, 3.828], [8.294, 7.824, 10.762], [2.178, 6.864, 5.027], [1.312, 1.476, 3.915], [8.73, 5.925, 5.085], [9.76, 7.951, 6.506], [0.028, 7.425, 9.917], [2.581, 2.865, 7.659], [1.706, 8.495, 8.397], [1.898, 8.724, 0.542], [1.989, 4.184, 3.858], [2.868, 2.996, 10.126], [1.885, 0.094, 7.542], [6.391, 5.542, 3.735], [4.486, 9.118, 10.661], [5.578, 8.688, 4.387], [9.193, 4.67, 7.192], [4.691, 0.335, 11.138], [8.616, 11.073, 11.018], [2.873, 2.441, 1.767], [5.842, 7.181, 9.306], [9.283, 1.091, 8.262], [4.064, 6.835, 3.114], [3.801, 1.059, 4.441], [0.297, 2.221, 8.996], [6.341, 4.258, 1.339], [3.175, 9.407, 5.13], [0.668, 3.907, 0.98], [4.175, 1.331, 8.706], [11.011, 1.5, 1.675], [10.356, 4.682, 9.554], [4.654, 3.509, 4.003], [7.631, 3.569, 5.065], [7.68, 0.637, 5.181], [8.91, 3.423, 0.969], [9.89, 2.571, 6.419], [3.964, 7.853, 6.944], [2.203, 0.178, 10.415], [8.186, 10.296, 7.13], [5.54, 10.692, 5.769], [3.825, 4.833, 1.395], [8.584, 9.208, 4.548], [4.777, 5.943, 5.657], [6.779, 9.606, 1.019], [3.591, 10.263, 2.305], [10.853, 7.369, 4.072], [6.772, 0.832, 8.999], [6.708, 5.48, 7.089], [4.116, 10.036, 8.157], [10.311, 4.777, 3.281], [10.412, 11.138, 5.307], [6.771, 9.628, 9.414], [10.076, 9.745, 8.861], [5.899, 6.991, 1.032], [6.94, 7.94, 6.67], [10.383, 6.369, 0.828]], "Ta": [[10.349, 3.312, 1.999], [9.061, 0.792, 6.286], [2.887, 2.557, 3.593], [10.834, 0.636, 3.334], [9.412, 6.21, 10.374], [5.211, 10.987, 9.424], [2.001, 1.437, 8.88], [5.194, 6.585, 7.692], [8.401, 6.465, 6.812], [7.107, 3.426, 10.977], [2.474, 3.965, 0.474], [6.5, 8.228, 10.882], [7.451, 0.131, 1.602], [9.57, 4.108, 5.091], [8.363, 10.841, 9.236], [4.013, 7.522, 4.821], [5.365, 5.637, 2.17], [1.055, 7.015, 0.495], [7.071, 9.602, 5.665], [4.613, 10.613, 4.022], [10.501, 8.974, 4.843], [3.229, 10.156, 0.451], [4.325, 3.277, 8.315], [2.633, 9.509, 7.106], [10.907, 8.304, 8.16], [9.838, 3.224, 8.47], [5.907, 4.297, 5.165]]}}, "structure_relaxed_by_dft": {"cubic_cell_side_angstrom": 11.121, "positions_angstrom": {"Nb": [[0.915, 5.834, 4.056]], "O": [[4.067, 5.324, 8.262], [0.14, 9.92, 3.312], [5.16, 3.279, 6.674], [1.398, 6.36, 2.235], [8.312, 2.934, 9.443], [5.565, 3.44, 9.746], [2.078, 5.76, 10.747], [6.874, 1.66, 0.672], [6.051, 0.076, 3.011], [9.269, 6.914, 8.468], [0.103, 4.919, 5.577], [0.652, 9.08, 6.308], [7.785, 5.197, 10.539], [8.923, 0.216, 2.654], [9.886, 2.442, 3.829], [8.25, 7.829, 10.673], [2.166, 6.871, 4.979], [1.324, 1.481, 3.898], [8.724, 5.897, 5.044], [9.743, 7.9, 6.459], [0.011, 7.37, 9.879], [2.497, 2.911, 7.634], [1.711, 8.408, 8.346], [1.757, 8.768, 0.577], [1.99, 4.196, 3.842], [2.866, 3.03, 10.071], [1.906, 0.093, 7.521], [6.463, 5.547, 3.786], [4.419, 8.74, 11.029], [5.564, 8.721, 4.356], [9.162, 4.643, 7.157], [4.77, 0.117, 11.008], [8.585, 11.029, 10.983], [2.873, 2.469, 1.74], [5.837, 7.202, 9.267], [9.323, 1.028, 8.247], [4.114, 6.837, 3.056], [3.833, 1.149, 4.48], [0.301, 2.2, 9.043], [6.324, 4.116, 1.391], [3.139, 9.422, 5.071], [0.657, 3.928, 0.971], [4.138, 1.401, 8.628], [10.992, 1.49, 1.654], [10.285, 4.671, 9.538], [4.663, 3.613, 3.906], [7.617, 3.501, 5.094], [7.636, 0.492, 5.159], [8.858, 3.362, 0.95], [9.878, 2.542, 6.414], [3.97, 7.903, 6.866], [2.251, 0.189, 10.386], [8.177, 10.199, 7.107], [5.46, 10.658, 5.831], [3.844, 4.865, 1.338], [8.544, 9.139, 4.495], [4.764, 5.974, 5.618], [6.818, 9.515, 1.104], [3.531, 10.297, 2.335], [10.798, 7.348, 4.02], [6.84, 0.838, 8.755], [6.674, 5.436, 7.03], [4.069, 9.946, 8.246], [10.267, 4.763, 3.267], [10.347, 11.092, 5.308], [6.693, 9.646, 9.483], [10.067, 9.686, 8.837], [6.116, 6.82, 1.098], [6.897, 7.897, 6.654], [10.316, 6.368, 0.851]], "Ta": [[10.311, 3.297, 1.968], [9.006, 0.788, 6.301], [2.887, 2.585, 3.568], [10.806, 0.645, 3.322], [9.328, 6.236, 10.362], [5.233, 11.067, 9.225], [2.008, 1.428, 8.888], [5.224, 6.654, 7.622], [8.373, 6.429, 6.777], [7.053, 3.396, 10.915], [2.469, 4.013, 0.457], [6.399, 8.173, 10.93], [7.42, 0.118, 1.589], [9.556, 4.084, 5.08], [8.353, 10.731, 9.203], [3.983, 7.52, 4.755], [5.413, 5.535, 2.226], [1.015, 7.019, 0.486], [7.022, 9.599, 5.61], [4.566, 10.636, 4.038], [10.443, 8.955, 4.813], [3.226, 10.05, 0.489], [4.217, 3.398, 8.276], [2.599, 9.468, 7.066], [10.871, 8.237, 8.113], [9.826, 3.201, 8.468], [5.912, 4.294, 5.175]]}}, "run_times": ["melt and quench on the learned potential PET-MAD-S 1.6 (with VASP's single points, to correct its pressure), 6 runs (98 atoms): 3,776 to 5,488 s each on 4 vCPUs (AMD EPYC, Intel Xeon).", "r²SCAN+rVV10 relaxation in VASP, 6 runs (98 atoms): 1,026 to 2,100 s each on 16 vCPUs (AMD EPYC, Intel Xeon).", "r²SCAN response to a field in VASP, 4 runs (98 atoms): 1,616 to 3,317 s each on 16 vCPUs (AMD EPYC, Intel Xeon).", "r²SCAN+rVV10 force constants in VASP, 4 runs (98 atoms): 518 to 775 s each on 16 vCPUs (AMD EPYC, Intel Xeon).", "r²SCAN+rVV10 elastic constants in VASP, 5 runs (98 atoms): 832 to 1,442 s each on 16 vCPUs (AMD EPYC, Intel Xeon).", "HSE06 levels in VASP, 4 runs (98 atoms): 259 to 470 s each on 16 vCPUs (AMD EPYC).", "r²SCAN optical spectrum in VASP, 4 runs (98 atoms): 761 to 1,082 s each on 16 vCPUs (AMD EPYC).", "r²SCAN+rVV10 elastic constants in VASP, with no result: 1,642 s on 16 vCPUs (AMD EPYC)."]}